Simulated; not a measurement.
{"formula": "CaPd6Cu6", "space_group": "Immm", "property": "optical response and colour of a metal", "method": {"name": "r²SCAN", "program": "dft", "known_error": "In our tests on 21 metals, its reflectance near 633 nm missed the measured one by 4 percentage points in the median, but by 19 to 28 in copper, TiN and AuAl₂, and in an earlier test by 38 in VN."}, "notes": ["The spectrum is that of independent particles, without local fields or spin–orbit coupling. The free electrons' damping isn't calculated, but taken as 0.1 eV. The transitions between bands are smeared by 0.1 eV, and their lifetimes, which would smooth peaks and dips, are left out.", "A reflectance is a flat surface's at normal incidence, and the colour is that of its mirror reflection in daylight. They and ε are means over polarisations. The film is free-standing and has that mean ε, and the sunlight is AM1.5G. The sphere is far smaller than the wavelength, and a value for a range is a mean over photon energy.", "r²SCAN puts the filled d bands of Cu too high, so any transitions from them begin too low, in a true metal by some tenths of an eV.", "The lowest plasmon is taken as the first energy at which ε₁ rises through zero with an ε₂ under 2, or under 5 if that zero is sharp. The strongest peak of energy loss can lie far higher."], "values": {"unscreened_plasma_energy_of_free_electrons_eV": 4.3, "least_unscreened_plasma_energy_over_polarisations_eV": 4.19, "polarisation_of_plasmon_and_onset": "none, as they are those of the mean ε", "lowest_plasmon_eV": 7.54, "interband_onset_eV": null, "reflectance_percent": {"450 nm": 51, "550 nm": 55, "633 nm": 59, "650 nm": 60}, "permittivity_at_633_nm": {"ε1": -5.5, "ε2": 18}, "interband_ε2": {"0.5 eV": 82, "0.75 eV": 27, "1 eV": 21, "1.25 eV": 24, "1.5 eV": 25, "2 eV": 17, "3 eV": 13, "5 eV": 4.8}, "plasmonic_quality_−ε1/ε2_at_633_nm": 0.31, "colour_CIELAB": {"L*": 79, "a*": 2, "b*": 5, "C*": 5}, "sunlight_absorbed_by_an_opaque_piece_percent": 38, "daylight_through_a_10_nm_film_percent": 28, "width_of_hyperbolic_range_eV": 0.0, "absorption_of_a_small_sphere_in_water_um2_per_um3": {"400 to 700 nm": 18, "700 to 1350 nm": 5.9}, "mean_interband_ε2_from_800_to_2500_nm": 29}, "structure": {"cell": {"a": 4.917, "b": 8.582, "c": 8.776}, "sites": [["Ca", "2a", 0, 0, 0], ["Pd", "4g", 0, 0.345, 0], ["Pd", "4h", 0, 0.3067, 0.5], ["Pd", "4i", 0, 0, 0.3486], ["Cu", "4j", 0.5, 0, 0.2354], ["Cu", "8k", 0.25, 0.25, 0.25]], "relaxed_in": "r²SCAN", "starting_structure": "a calculated one from the Alexandria database"}, "ground_state": {"method": "r²SCAN", "program": "dft", "energy_above_hull_meV_per_atom": 0, "magnetic_order": "none"}, "notes_on_the_results": {"notes": ["The free electrons' plasma energy is 4.30 eV (4.5 along a, 4.2 along b and 4.2 along c). With the transitions between bands, the lowest plasmon lies at 7.54 eV, where the mean ε₁ rises through zero and ε₂, with the free electrons' part, is 1.7. By axis, the lowest plasmons are: 7.62 eV (a zero at 2.56 eV is too damped) along a, 7.56 eV along b and 7.46 eV along c.", "Up to 8 eV, the mean ε₂ of the transitions between bands has a local peak of 27 at 1.4 eV. It is already over 1 at 0.3 eV, the lowest energy that is looked at, so no onset is given. A clear window, in which it stays under 1 just above the plasmon, is looked for only where the plasmon lies under 5 eV.", "At 633 nm, depending on the polarisation, it reflects 57% along a, 57% along b and 65% along c, a contrast of 8 points.", "The absorption of a small sphere of it in water has no strong, clear peak between 0.5 and 5 eV, but rises to 110 μm² per μm³ by 5 eV. The sphere's plasmon needs ε₁ near −3.5 and a small ε₂.", "From 2.56 eV to 2.76 eV, ε₁ is negative for one polarisation and positive for another, and that is the widest of several such stretches. But to count as hyperbolic it has to be larger in size than ε₂ in both, and no such range is 0.05 eV wide. Within that stretch it comes nearest at 2.64 eV, where ε is 0.78 + 14i along a, −2.8 + 14i along b and −3.4 + 12i along c."]}, "run_times": {"this_property": ["r²SCAN single point with independent-particle optics (13 atoms, 320 k-points, 80-point k-mesh for the optics, 210 bands, k·p interpolation between the k-points): 2.3 min on 4 vCPUs (AMD EPYC)."]}}